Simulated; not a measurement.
{"formula": "Tl3PS4", "space_group": "Pnma", "property": "relaxed structure and ground state", "method": {"name": "MS2", "program": "VASP 6.6.1", "in_general": "The crystal is relaxed with density functional theory in VASP, a plane-wave PAW code, using MS2, a meta-GGA functional, with spin. DFT starts from a learned potential's guess (PET-MAD or PET-OMat) where that lies near the starting structure, and from the starting structure too where the guess goes far. A few collinear magnetic orders are tried wherever a moment survives, and the relaxation keeps the starting symmetry unless such an order lowers it. All this is at 0 K, for perfectly ordered crystals, without zero-point energy, spin–orbit coupling, a Hubbard U or long-range dispersion forces. VASP gives the energies, forces and stresses, and our own optimiser moves the atoms and the cell, with the stress corrected for the finite cutoff. In our tests, runs on one structure settled in states up to 0.17 eV per atom apart, and volumes were up to 8% too small.", "caveats": ["Spin–orbit coupling, which is left out, may narrow this gap. In our tests on 202 insulators with thallium, pooled over methods from PBE and r²SCAN to hybrids and G₀W₀, it took 0.15 eV off the gap in the median, and up to 1.0."]}, "structure": {"cell": {"a": 8.883, "b": 10.804, "c": 9.07}, "sites": [["Tl", "4c", 0.1076, 0.25, 0.113], ["Tl", "8d", 0.06, 0.549, 0.3026], ["P", "4c", 0.2207, 0.25, 0.5292], ["S", "4c", 0.0087, 0.25, 0.442], ["S", "4c", 0.1995, 0.25, 0.7555], ["S", "8d", 0.1643, 0.5952, 0.9666]], "relaxed_in": "MS2", "starting_structure": "a measured one from the Crystallography Open Database", "before_relaxation": {"space_group": "Pnma", "cell": {"a": 8.733, "b": 10.849, "c": 8.959}, "sites": [["Tl", "4c", 0.1219, 0.25, 0.1115], ["Tl", "8d", 0.0551, 0.5488, 0.3029], ["P", "4c", 0.224, 0.25, 0.527], ["S", "4c", 0.011, 0.25, 0.438], ["S", "4c", 0.202, 0.25, 0.755], ["S", "8d", 0.16, 0.5964, 0.965]]}}, "values": {"volume_Å3_per_atom": 27.2, "density_g_per_cm3": 5.89, "formation_energy_eV_per_atom": -0.423, "band_gap_eV": 2.28, "least_direct_gap_eV": 2.3, "magnetic_order": "none"}, "measured": ["Measured at an unlisted temperature: a = 8.733 Å, b = 10.849 Å and c = 8.959 Å (Bulletin de la Societe Chimique de France, page 429, 1981; COD 1530880). The relaxed volume is 2.5% larger. In the measured cell, the relaxed fractional coordinates put every atom within 0.13 Å of its measured place."], "notes_on_the_results": {"notes": ["Relaxed Tl₃PS₄: space group Pnma, 32 atoms in the primitive cell, 27.20 Å³ per atom, 5.89 g/cm³", "Neighbours: Tl1 has 5 S at 3.03 to 3.60 Å and 2 Tl at 3.68 Å [2 more S at 3.99 Å]. Tl2 has 7 S at 3.08 to 3.52 Å and 1 Tl at 3.68 Å [1 more S at 4.12 Å]. P has 4 S (3 at 2.04 and 1 at 2.06 Å). S1 has 1 P at 2.04 Å and 6 Tl at 3.11 to 3.60 Å. S2 has 1 P at 2.06 Å and 5 Tl (2 at 3.08, 2 at 3.21 and 1 at 3.34 Å). S3 has 1 P at 2.04 Å and 4 Tl at 3.03 to 3.52 Å. The shortest Tl–P distance is 3.64 Å.", "Formation energy: −0.423 eV per atom, from hcp Tl (space group P6_3/mmc), black P (space group Cmce; measured enthalpies usually start from red P or else from white P, which lies higher) and orthorhombic S₈ (space group Fddd).", "Magnetism: no moments survive from a start with parallel spins.", "Band gap (MS2): 2.28 eV, indirect, from Γ to a point near k = (0.42, 0, 0). At their nearest, the two edges' k-points lie 0.29 Å⁻¹ apart. The least direct gap is 2.30 eV, at a point near k = (0, 0, 0.17). Spin–orbit coupling, which is left out, may narrow this gap. In our tests on 202 insulators with thallium, pooled over methods from PBE and r²SCAN to hybrids and G₀W₀, it took 0.15 eV off the gap in the median, and up to 1.0. Here k is in the reciprocal axes of the conventional cell."]}, "run_times": {"this_calculation": ["The learned potential PET-MAD, first guess at the structure, which DFT may not use (32 atoms): 10 s on 4 vCPUs (Intel Xeon).", "VASP, MS2 single point (32 atoms, 8 k-points, spin-polarised, light settings): 6.7 min on 16 vCPUs (AMD EPYC).", "The learned potential PET-OMat, finite-difference Hessian to precondition DFT's relaxation, 2 runs (32 atoms): 10 to 15 s each on 4 vCPUs.", "VASP, MS2 relaxation, 2 runs (32 atoms): 14 min (8 k-points, 4 steps) and 20 min (36 k-points, 3 steps) on 16 vCPUs (AMD EPYC).", "VASP, MS2 single point with band energies (32 atoms, 3×3×3 k-mesh, bands at 75 k-points): 44 min on 16 vCPUs (AMD EPYC).", "Together these used 23 vCPU-hours."]}}